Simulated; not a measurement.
{"formula": "Tl3Cr2HfSe6", "space_group": "C2/m", "property": "Bader charges", "method": {"name": "r²SCAN, with Bader's analysis of the density", "program": "our DFT code", "known_error": "In our tests on over 100 crystals, our DFT code's and VASP's mean charges of an element differed by 0.01 e in the median, and by about 0.3 e at most, in perchlorates, where our DFT code's match a calculation with all the electrons."}, "notes": ["A Bader charge is not an oxidation state: in a salt it's usually smaller, and in an alloy it also counts how the atoms share the space.", "Our own script averages the atoms' charges, and gives any maximum of the density on a bond between two like atoms of a non-metal or metalloid to those atoms.", "Electrons between the atoms, as in an electride, count as an atom's unless the density has a maximum there.", "The values leave out spin–orbit coupling.", "The remaining notes are on the crystal's structure and ground state.", "Without a U, r²SCAN can turn an insulating sulfide or selenide with moments into a metal, as r²SCAN did GaV₄S₈ in our tests, though most such metals had no gap in HSE06 either.", "r²SCAN can give a metal moments that are too large, or that the real one lacks, and can choose the wrong order.", "r²SCAN puts the magnetic metals Cr, Fe and Co too low in energy beside many of their compounds, so this crystal's energy above the hull may be too high."], "structure": {"cell": {"a": 6.528, "b": 11.309, "c": 8.348, "beta": 105.15}, "sites": [["Tl", "2a", 0, 0, 0], ["Tl", "4g", 0, 0.3339, 0], ["Cr", "4h", 0, 0.1664, 0.5], ["Hf", "2d", 0, 0.5, 0.5], ["Se", "4i", 0.2165, 0, 0.6802], ["Se", "8j", 0.232, 0.3279, 0.6806]], "relaxed_in": "r²SCAN", "starting_structure": "a calculated one from the Alexandria database"}, "values": {"mean_charges_e": {"Tl": 0.48, "Cr": 1.24, "Hf": 2.11, "Se": -1.01}, "mean_basin_volumes_Å3": {"Tl": 30.1, "Cr": 11.1, "Hf": 13.3, "Se": 28.6}}, "ground_state": {"method": "r²SCAN", "program": "our DFT code", "energy_above_hull_meV_per_atom": 17, "magnetic_order": "ferromagnetic"}, "run_times": {"this_property": ["Our DFT code, r²SCAN single point with Bader charges (12 atoms, 384 k-points, spin-polarised): 5.5 min on 16 vCPUs (Intel Xeon)."]}}